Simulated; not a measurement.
{"formula": "Cr2TiO5", "space_group": "Cmcm", "property": "quasiparticle band gap", "method": {"name": "G₀W₀ from r²SCAN, without phonons or spin–orbit coupling, but for the values that name the coupling", "program": "VASP 6.6.1", "known_error": "In our tests on 16 magnetic insulators of 3d metals, G₀W₀ from r²SCAN missed the measured gap, mostly an optical one, by 0.35 eV on average and by 1.1 at worst, and was usually too narrow."}, "notes": ["The d orbitals of Cr are filled as in the ground state, but neither r²SCAN nor G₀W₀ has a U.", "The least direct gap is taken within one spin.", "Excitations within a partly filled d shell can absorb light far below this gap.", "VASP gives the quasiparticle levels, in the ground state's magnetic order, and our own scripts extrapolate them in k-points and basis and interpolate them between k-points.", "Coordinates of k are in the reciprocal axes of the conventional cell.", "The remaining notes are on the crystal's structure and ground state.", "r²SCAN+U can choose the wrong magnetic order, or give one to a crystal that really has none."], "caution": "Some of these results are doubtful; see the notes after them.", "structure": {"cell": {"a": 3.831, "b": 9.549, "c": 9.668}, "sites": [["Cr", "8f", 0, 0.1431, 0.0583], ["Ti", "4c", 0, 0.8094, 0.25], ["O", "4c", 0, 0.2436, 0.25], ["O", "8f", 0, 0.0501, 0.6199], ["O", "8f", 0, 0.314, 0.5685]], "relaxed_in": "r²SCAN+U (U = 1 eV on Cr and 1.4 eV on Ti)", "starting_structure": "a calculated one from the Open Quantum Materials Database"}, "values": {"band_gap_eV": 2.52, "gap_type": null, "valence_top_at": "zone-boundary point k = (0, 1, 0)", "conduction_bottom_at": "zone-boundary point k = (0, 1, 0)", "least_direct_gap_eV": 2.55, "least_direct_gap_at": "zone-boundary point k = (0, 1, 0)", "numerical_error_eV": 0.09, "band_gap_with_spin_orbit_eV": 2.52, "band_gap_in_r²SCAN_eV": 1.48, "distance_between_the_two_spins'_valence_tops_eV": 2.53, "distance_between_the_two_spins'_conduction_bottoms_eV": 0.03, "quasiparticle_weight_at_valence_top": 0.71, "quasiparticle_weight_at_conduction_bottom": 0.7}, "ground_state": {"method": "r²SCAN+U", "program": "our DFT code", "energy_above_hull_meV_per_atom": 43, "band_gap_eV": 1.84, "magnetic_order": "ferromagnetic"}, "notes_on_the_results": {"notes": ["The valence top is in the majority spin, and the conduction bottom in the other.", "Other k-points, in another valley or along a flat band, lie so near an edge in energy that whether the gap is direct is too close to tell.", "The valence top of the majority spin lies 2.53 eV above the other spin's, and the conduction bottom of the minority spin lies 0.03 eV below the other spin's. So either spin may have the conduction bottom, whichever is named here. The two bottoms lie 0.08 eV apart in r²SCAN+U (with the other spin's lower) and 0.03 eV apart in r²SCAN (with the other spin's lower).", "By their charge within the atoms' spheres, the states at the top are 47% Cr d, 28% O p and 11% Ti d, and those at the bottom 68% Ti d. In these runs r²SCAN's own gap is 1.48 eV, and these two states lie 1.52 eV apart in it. The electrons' permittivity ε∞, in the RPA on r²SCAN's orbitals, is 5.8 on the finest mesh. The quasiparticles' weights Z are 0.71 at the top and 0.70 at the bottom.", "Convergence: meshes of 5 and 32 k-points, with the screening and the empty bands cut off at 100 eV, put the two edge states 2.59 eV apart. Extrapolating the mesh changes that by 0.00 eV, and extrapolating the basis by −0.07 eV. These steps are numerical, and only their sum is G₀W₀'s gap. The basis's effect was found on a coarse mesh, with cutoffs of up to 330 eV, and carried to these states by a fit on their orbitals. The gap's numerical error is about ±0.09 eV, mostly from the basis. The error of the conduction bottoms' distance is about ±0.10 eV.", "With spin–orbit coupling and the spins along c, the gap is 2.52 eV. The shifts are those of like states in self-consistent r²SCAN+U, at the edges' k-points and others near them in energy. That run has a U of 4 eV, starts from the collinear filling of the d orbitals, and tries no other.", "The remaining notes are on the crystal's structure and ground state.", "The gap depends on the magnetic order: on the k-points of the final runs in r²SCAN+U, an order with opposed spins at +3.7 meV per Cr has a gap about 0.3 eV wider than the given order's."]}, "run_times": {"this_property": ["Our DFT code, r²SCAN+U single point with band energies (16 atoms, 240 k-points, bands at 8 k-points, spin-polarised): 19 s on 16 vCPUs (Intel Xeon)."]}}